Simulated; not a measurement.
{"formula": "Ca4Ta2O9", "space_group": "Pbcn", "property": "spin–orbit splittings at the band edges", "method": {"name": "r²SCAN with spin–orbit coupling", "program": "dft", "known_error": "In our tests on 11 semiconductors with no atom heavier than tellurium, r²SCAN's split-off energies were typically 5% under the measured ones (in Carrier and Wei, arXiv:cond-mat/0403409), while its gaps are usually too narrow, and its spin splittings have had only one test against measurement (Sakano et al., arXiv:1205.3005)."}, "notes": ["The bands, and so the gap, were made self-consistent with spin–orbit coupling, with no atom moved.", "The crystal has an inversion, which with time reversal keeps every level twofold, so no band's spins are split.", "The remaining notes are on the crystal's structure and ground state.", "In a wide-gap oxide of Ti, V, Nb, Ta, Mo or W, the gap in r²SCAN is typically 0 to 15% below the measured edge of absorption, by our tests."], "caution": "The crystal's structure or ground state is in some doubt; see the notes after the results.", "structure": {"cell": {"a": 9.781, "b": 5.646, "c": 14.717}, "sites": [["Ca", "8d", 0.1646, -0.0005, 0.2046], ["Ca", "8d", 0.1639, 0.0062, 0.4879], ["Ta", "8d", 0.0038, 0.5024, 0.8536], ["O", "4c", 0, 0.7556, 0.25], ["O", "8d", 0.0145, 0.1885, 0.0929], ["O", "8d", 0.1311, 0.3686, 0.2541], ["O", "8d", 0.1455, 0.3568, 0.9179], ["O", "8d", 0.1586, 0.3393, 0.5986]], "relaxed_in": "r²SCAN", "starting_structure": "a calculated one from the Materials Project"}, "values": {"r²SCAN_gap_without_the_coupling_eV": 5.11, "r²SCAN_gap_with_the_coupling_eV": 5.05, "valence_top_at": "Γ", "conduction_bottom_at": "Γ", "valence_spin_splitting_meV": 0, "valence_spin_splitting_coefficient_α_eV_Å": 0, "conduction_spin_splitting_meV": 0, "conduction_spin_splitting_coefficient_α_eV_Å": 0}, "ground_state": {"method": "r²SCAN", "program": "dft", "energy_above_hull_meV_per_atom": 57, "magnetic_order": "none"}, "notes_on_the_results": {"notes": ["Without the coupling, neither edge is a threefold level that lies clear of the other bands, so no split-off energy is given.", "The remaining notes are on the crystal's structure and ground state.", "The crystal lies 57 meV per atom above another structure of this formula, one from the Materials Project in space group P2_1/c."]}, "run_times": {"this_property": ["r²SCAN+SOC single point with band energies (60 atoms, 12 k-points, with a search for the band edges over many further k-points): 41 s on 16 vCPUs (AMD EPYC)."]}}